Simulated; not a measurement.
{"formula": "Sc2IrAl8", "space_group": "P4/mmm", "property": "Bader charges", "method": {"name": "r²SCAN, with Bader's analysis of the density", "program": "our DFT code", "known_error": "In our tests on over 100 crystals, our DFT code's and VASP's mean charges of an element differed by 0.01 e in the median, and by about 0.3 e at most, in perchlorates, where our DFT code's match a calculation with all the electrons."}, "notes": ["Sites are numbered by element in the order of the structure's list, and are given only where an element's atoms differ by 0.05 e or more.", "A Bader charge is not an oxidation state: in a salt it's usually smaller, and in an alloy it also counts how the atoms share the space.", "Our own script averages the atoms' charges, and gives any maximum of the density on a bond between two like atoms of a non-metal or metalloid to those atoms.", "Electrons between the atoms, as in an electride, count as an atom's unless the density has a maximum there.", "The values leave out spin–orbit coupling."], "structure": {"cell": {"a": 4.166, "c": 10.824}, "sites": [["Sc", "2g", 0, 0, 0.3122], ["Ir", "1a", 0, 0, 0], ["Al", "2e", 0, 0.5, 0.5], ["Al", "2h", 0.5, 0.5, 0.31], ["Al", "4i", 0, 0.5, 0.1269]], "relaxed_in": "r²SCAN", "starting_structure": "a calculated one from the Alexandria database"}, "values": {"mean_charges_e": {"Sc": 1.3, "Ir": -5.19, "Al": 0.32}, "charges_of_unlike_sites_e": {"Al1": -0.44, "Al2": -0.59, "Al3": 1.16}, "mean_basin_volumes_Å3": {"Sc": 11.6, "Ir": 40.4, "Al": 15.5}}, "ground_state": {"method": "r²SCAN", "program": "our DFT code", "energy_above_hull_meV_per_atom": 7, "magnetic_order": "none"}, "run_times": {"this_property": ["Our DFT code, r²SCAN single point with Bader charges (11 atoms, 486 k-points): 26 s on 4 vCPUs (AMD EPYC)."]}}